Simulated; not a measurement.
{"material": "amorphous Si₅₃Al₄₇ oxynitride with 28% N", "family": "silicate glasses and oxynitrides", "design": {"base": "Si", "second": "Al", "second_percent": 47, "third": null, "third_percent": 0, "fourth": null, "fourth_percent": 0, "nitrogen": 28}, "nominal_atomic_percent": {"Al": 18.44, "N": 17.01, "O": 43.75, "Si": 20.8}, "method": "One cell of this glass, which learned potentials quenched from the melt and DFT then relaxed. One cell's values scatter about the glass's. Springs kept the hot anions from pairing. So fast a quench leaves more disorder than a real glass has, and the composition may really crystallise or unmix. VASP then calculated the cells in r²SCAN+rVV10 at one k-point, without spin. A cell counts as relaxed if no force is over 0.15 eV/Å. A learned potential proposes how the ions follow a strain or a field, and directions in which it slides are pinned. That can leave one cell's modulus a fifth too high. The moduli are Voigt's averages, an upper bound. Neighbours are counted within 1.32 times the cation's usual distance to its three nearest anions, and their means are over the cations. The mean bond length averages each kind of bond's median. The formation energy is from the elements' crystals and molecules, whose runs had their own cutoff and k-meshes, with no correction. The electrons' responses are plain r²SCAN's. The spectrum is of independent electrons on a finer mesh, with the empty bands raised by HSE06's shift. Tauc's line is fitted where α is 30,000 to 200,000 per cm, and no gap is given where it ends well below the cells' lowest transitions. The index is at 633 nm, from ε∞ in a finite field, with that spectrum's dispersion.", "check_against_measurements": {"summary": "Against measurements on dense films and bulk glasses of oxides and oxynitrides, this method's mean error, and its root-mean-square error in a change, were: density 1% low and 5% (45 cases); Young's modulus 18% low and 21% (29 cases); index 1% high and 3% (34 cases); dielectric constant κ 3% low and 37% (76 cases); Tauc gap 13% low and 23% (31 cases, and 1 with no value). Over amorphous materials of all sorts, they were 1% high and 2% for 50 bond lengths, and 1% high and 13% for 53 coordination numbers. No formation energy or thermal conductivity was compared.", "properties": {"density": {"bar": "met", "least_change_taken_as_resolved": "12%"}, "Young's modulus": {"bar": "missed, with an error in a change of 21% (23% among films), against a bar of 11% and 64% for predicting no change", "least_change_taken_as_resolved": "26%"}, "refractive index": {"bar": "missed, with an error in a change of 4.1% among films, against a bar of 3.5% and 19% for predicting no change", "least_change_taken_as_resolved": "7%"}, "dielectric constant κ": {"bar": "missed, with an error in a change of 37% (45% among films), against a bar of 15% and 90% for predicting no change", "least_change_taken_as_resolved": "45%"}, "Tauc gap": {"bar": "missed, with an error in a change of 23%, against a bar of 9% and 39% for predicting no change", "least_change_taken_as_resolved": "26%"}, "mean bond length": {"bar": "missed, with an error in a change of 2.7% among films, against a bar of 2% and 22% for predicting no change", "least_change_taken_as_resolved": "4%"}, "mean coordination number": {"bar": "missed, with an error in a change of 13% (15% among films), against a bar of 10% and 69% for predicting no change", "least_change_taken_as_resolved": "17%"}}}, "atoms_in_the_cell": {"Al": 18, "N": 18, "O": 44, "Si": 22}, "density_g_per_cm3": 2.931, "youngs_modulus_gpa": 154.224, "mean_coordination": 4.175, "mean_bond_length_angstrom": 1.753, "formation_energy_ev_per_atom": -2.431, "static_dielectric_constant": 7.05, "refractive_index": 1.737, "tauc_gap_ev": 5.56, "bulk_modulus_gpa": 106.241, "shear_modulus_gpa": 61.294, "electronic_dielectric_constant": 2.96, "hse06_gap_between_levels_at_gamma_ev": 4.286, "failures": [], "structure_from_the_learned_potential": {"cubic_cell_side_angstrom": 10.54, "positions_angstrom": {"Al": [[0.343, 4.984, 5.872], [2.391, 9.05, 0.762], [3.224, 0.326, 8.93], [0.296, 0.194, 0.228], [6.274, 9.166, 9.83], [6.64, 6.07, 5.573], [6.455, 6.284, 10.494], [4.646, 6.888, 1.726], [4.553, 8.443, 7.178], [7.164, 9.974, 2.321], [9.149, 9.831, 8.384], [0.536, 3.183, 1.027], [6.775, 4.657, 3.151], [6.46, 9.249, 5.116], [6.794, 1.93, 6.112], [0.674, 4.943, 8.684], [2.499, 3.328, 9.896], [3.642, 3.448, 2.427]], "N": [[9.119, 7.203, 1.774], [6.911, 0.09, 6.263], [6.174, 7.79, 6.295], [5.503, 10.051, 3.659], [8.034, 3.251, 6.012], [7.411, 5.665, 7.182], [6.436, 6.352, 1.872], [8.597, 3.274, 8.689], [0.211, 2.309, 7.136], [10.471, 6.245, 9.898], [5.385, 2.182, 4.969], [1.589, 8.674, 5.564], [3.639, 2.195, 9.073], [3.729, 6.841, 7.839], [4.935, 9.855, 8.543], [0.661, 3.315, 9.634], [6.62, 7.497, 9.208], [3.897, 8.56, 1.51]], "O": [[10.127, 4.583, 1.48], [5.694, 1.658, 0.106], [10.21, 8.69, 3.727], [3.665, 5.574, 2.505], [8.039, 3.437, 3.397], [10.388, 3.919, 4.633], [9.623, 1.446, 4.785], [10.265, 9.101, 9.695], [6.089, 3.921, 9.571], [6.419, 9.307, 0.952], [1.721, 5.019, 7.076], [9.923, 4.978, 7.363], [3.996, 9.608, 5.921], [7.454, 10.283, 8.941], [2.181, 10.522, 10.369], [7.848, 2.839, 0.745], [1.684, 0.771, 5.422], [10.299, 10.159, 6.895], [5.646, 3.65, 2.034], [2.186, 7.698, 10.027], [8.882, 9.984, 1.817], [2.522, 5.106, 9.459], [6.083, 1.826, 7.945], [0.726, 9.165, 1.38], [2.194, 9.952, 7.842], [4.229, 4.235, 6.64], [2.856, 9.912, 3.57], [9.872, 0.854, 9.313], [7.687, 6.082, 4.073], [2.401, 3.437, 1.15], [3.152, 6.119, 5.308], [7.442, 8.561, 3.553], [3.306, 3.691, 4.14], [4.552, 6.327, 10.527], [4.132, 1.708, 2.558], [0.248, 1.539, 1.294], [4.407, 7.611, 3.743], [0.007, 6.541, 5.252], [8.623, 8.298, 7.617], [1.747, 7.115, 3.367], [8.034, 5.312, 10.525], [0.769, 7.708, 7.842], [6.715, 1.261, 2.552], [5.665, 4.851, 4.626]], "Si": [[9.561, 5.87, 0.731], [6.442, 2.349, 1.373], [3.325, 6.523, 9.453], [3.243, 5.553, 6.809], [5.269, 2.467, 9.274], [7.344, 7.327, 7.687], [1.07, 9.106, 7.082], [6.296, 0.14, 7.82], [0.178, 1.149, 6.003], [7.723, 3.765, 9.979], [4.561, 3.663, 5.125], [9.872, 8.774, 2.157], [10.147, 2.35, 8.651], [9.051, 3.028, 4.617], [2.59, 9.98, 5.168], [4.181, 9.141, 3.048], [5.255, 1.209, 3.578], [0.7, 7.722, 4.496], [0.515, 7.707, 9.429], [3.168, 6.483, 3.767], [7.688, 7.117, 2.784], [8.421, 4.3, 7.281]]}}, "structure_relaxed_by_dft": {"cubic_cell_side_angstrom": 10.528, "positions_angstrom": {"Al": [[0.345, 4.986, 5.872], [2.399, 9.044, 0.768], [3.225, 0.333, 8.921], [0.3, 0.19, 0.228], [6.263, 9.158, 9.828], [6.632, 6.064, 5.567], [6.443, 6.263, 10.477], [4.642, 6.864, 1.737], [4.547, 8.44, 7.165], [7.169, 9.976, 2.324], [9.137, 9.823, 8.379], [0.536, 3.172, 1.037], [6.757, 4.658, 3.147], [6.471, 9.238, 5.112], [6.786, 1.935, 6.105], [0.674, 4.945, 8.677], [2.494, 3.325, 9.886], [3.63, 3.45, 2.428]], "N": [[9.106, 7.2, 1.769], [6.916, 0.098, 6.252], [6.167, 7.782, 6.286], [5.5, 10.038, 3.658], [8.024, 3.25, 5.997], [7.395, 5.656, 7.179], [6.433, 6.33, 1.872], [8.582, 3.259, 8.676], [0.2, 2.298, 7.119], [10.46, 6.24, 9.889], [5.371, 2.179, 4.968], [1.598, 8.661, 5.558], [3.635, 2.196, 9.055], [3.727, 6.845, 7.835], [4.932, 9.845, 8.532], [0.657, 3.307, 9.623], [6.611, 7.491, 9.208], [3.918, 8.547, 1.49]], "O": [[10.12, 4.577, 1.486], [5.699, 1.658, 0.1], [10.199, 8.689, 3.729], [3.658, 5.542, 2.503], [8.019, 3.439, 3.386], [10.378, 3.923, 4.627], [9.605, 1.444, 4.762], [10.252, 9.097, 9.69], [6.079, 3.932, 9.563], [6.423, 9.313, 0.958], [1.718, 5.02, 7.076], [9.91, 4.964, 7.361], [3.991, 9.602, 5.91], [7.446, 10.27, 8.932], [2.177, 10.51, 10.352], [7.847, 2.831, 0.744], [1.672, 0.769, 5.393], [10.281, 10.145, 6.877], [5.633, 3.645, 2.033], [2.19, 7.69, 10.019], [8.882, 9.983, 1.82], [2.523, 5.099, 9.442], [6.078, 1.831, 7.932], [0.734, 9.139, 1.376], [2.192, 9.955, 7.833], [4.223, 4.228, 6.645], [2.858, 9.895, 3.55], [9.861, 0.85, 9.301], [7.672, 6.075, 4.07], [2.396, 3.431, 1.148], [3.147, 6.112, 5.305], [7.436, 8.557, 3.549], [3.285, 3.68, 4.146], [4.548, 6.309, 10.522], [4.12, 1.706, 2.554], [0.251, 1.528, 1.301], [4.407, 7.583, 3.713], [10.521, 6.541, 5.259], [8.612, 8.291, 7.613], [1.736, 7.096, 3.362], [8.031, 5.306, 10.513], [0.77, 7.706, 7.839], [6.706, 1.259, 2.559], [5.646, 4.851, 4.622]], "Si": [[9.555, 5.863, 0.733], [6.44, 2.347, 1.376], [3.326, 6.516, 9.446], [3.243, 5.552, 6.811], [5.261, 2.472, 9.261], [7.331, 7.316, 7.687], [1.073, 9.101, 7.073], [6.294, 0.143, 7.806], [0.17, 1.142, 5.983], [7.719, 3.759, 9.967], [4.547, 3.659, 5.124], [9.866, 8.765, 2.157], [10.133, 2.346, 8.636], [9.038, 3.033, 4.601], [2.59, 9.973, 5.148], [4.19, 9.127, 3.033], [5.237, 1.205, 3.579], [0.697, 7.715, 4.498], [0.517, 7.702, 9.427], [3.159, 6.46, 3.763], [7.679, 7.11, 2.781], [8.405, 4.292, 7.273]]}}, "run_times": ["melt and quench on the learned potential PET-MAD-S 1.6 (with VASP's single points, to correct its pressure), 6 runs (99 to 102 atoms): 6,686 to 7,732 s each on 4 vCPUs (AMD EPYC).", "r²SCAN+rVV10 relaxation in VASP, 6 runs (99 to 102 atoms): 229 to 351 s each on 16 vCPUs (AMD EPYC, Intel Xeon).", "r²SCAN response to a field in VASP, 4 runs (99 to 102 atoms): 1,022 to 1,433 s each on 16 vCPUs (AMD EPYC).", "r²SCAN+rVV10 force constants in VASP, 4 runs (99 to 102 atoms): 505 to 818 s each on 16 vCPUs (AMD EPYC).", "r²SCAN+rVV10 elastic constants in VASP, 6 runs (99 to 102 atoms): 634 to 1,021 s each on 16 vCPUs (AMD EPYC).", "HSE06 levels in VASP, 4 runs (99 to 102 atoms): 87 to 134 s each on 16 vCPUs (AMD EPYC, Intel Xeon).", "r²SCAN optical spectrum in VASP, 4 runs (99 to 102 atoms): 412 to 711 s each on 16 vCPUs (AMD EPYC)."]}